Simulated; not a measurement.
{"formula": "CaIr2Zn3", "space_group": "Cmcm", "property": "plasma frequency and Fermi velocity", "method": {"name": "r²SCAN", "program": "The DFT code and BoltzTraP2 26.3.1", "known_error": "In our tests on 28 metals, its plasma frequencies missed the measured ones by 13% in the median and were mostly too high, most of all in the magnets Fe and FeSn, at 1.7 and 2.6 times the measured."}, "notes": ["BoltzTraP2 interpolated the bands from 1160 irreducible k-points. The sums over the Fermi surface are at 300 K, without spin–orbit coupling. The plasma frequency is Drude's, unscreened. All electrons are taken to have one mean free path λ, which isn't calculated. Correlations that make electrons heavier are left out."], "values": {"plasma_frequency_eV": 3.96, "rms_fermi_velocity_1e5_m_per_s": 5.06, "resistivity_times_mean_free_path_1e-16_ohm_m2": 17.1, "lowest_plasma_frequency_eV": 2.83, "highest_plasma_frequency_eV": 5.04, "resistivity_times_mean_free_path_along_best_axis_1e-16_ohm_m2": 11.8, "resistivity_times_mean_free_path_along_worst_axis_1e-16_ohm_m2": 30.5}, "structure": {"cell": {"a": 9.252, "b": 8.12, "c": 5.663}, "sites": [["Ca", "4c", 0, 0.1433, 0.25], ["Ir", "8e", 0.2748, 0, 0], ["Zn", "4c", 0, 0.524, 0.25], ["Zn", "8g", 0.1955, 0.7624, 0.25]], "relaxed_in": "r²SCAN", "starting_structure": "a calculated one from the Open Quantum Materials Database"}, "ground_state": {"method": "r²SCAN", "program": "dft", "energy_above_hull_meV_per_atom": 44, "magnetic_order": "none"}, "notes_on_the_results": {"notes": ["The plasma frequency is 5.04 eV along b, 3.70 along c and 2.83 along a, with a root mean square of 3.96. On their own k-mesh, these sums have 0.42 states per eV and atom at the Fermi level.", "The resistivity times λ is 11.8 × 10⁻¹⁶ Ω m² along b, 17.2 along c and 30.5 along a, with a harmonic mean of 17.1.", "The remaining notes are on the crystal's structure and ground state.", "The crystal lies 44 meV per atom above another structure of this formula, one built by analogy with a form of CaNi₂Zn₃, in space group P6/mmm."]}, "run_times": {"this_property": ["r²SCAN single point with band energies, 7 runs (12 atoms, 200 k-points): from 8 s (bands at 75 k-points) to 41 s (bands at 1,160 k-points) on 16 vCPUs (AMD EPYC), summing to 2.3 min.", "BoltzTraP2, band interpolation and Boltzmann transport, 4 runs (12 atoms, 8 bands): from 5 s (75 irreducible k-points) to 12 s (1,160 irreducible k-points) on 4 vCPUs (AMD EPYC), summing to 29 s.", "Together these used 38 vCPU-minutes."]}}